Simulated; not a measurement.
{"formula": "PbIn2S4", "space_group": "Pnma", "property": "electric field gradients and quadrupole couplings", "method": {"name": "r²SCAN", "program": "dft", "known_error": "In our tests on 74 crystals, 83 quadrupole couplings of various elements lay typically 10% from the measured ones, and within 25% four times in five, though small ones can be far off."}, "notes": ["The gradients are for atoms at rest. Vzz is the tensor's principal value of largest size. A coupling is the size of eQVzz/h, for the isotope's tabulated quadrupole moment Q (Stone, IAEA, INDC(NDS)-0833, 2021). A site's number counts its element's sites in the structure's order.", "Spin–orbit coupling is left out, which can move the gradients at and beside Pb and In. In our tests it moved some heavy elements' by next to nothing, and Bi's in Bi₂Se₃ by over half.", "We haven't compared a gradient at Pb with measurement, so the known error doesn't cover it.", "The remaining notes are on the crystal's structure and ground state.", "With spin–orbit coupling a gap in r²SCAN is usually too narrow, so it needn't be nearer the real one than the gap without."], "caution": "Some of these results are doubtful; see the notes after them.", "values": {"sites": {"Pb": {"Vzz_1e21_V_per_m2": -8.13, "asymmetry": 0.85}, "In1": {"Vzz_1e21_V_per_m2": -4.79, "asymmetry": 0.38, "Vzz_axis": "along c (towards a neighbouring S)", "isotope": "115In", "quadrupole_coupling_size_MHz": 89.5, "highest_NQR_line_MHz": 14.7}, "In2": {"Vzz_1e21_V_per_m2": 1.92, "asymmetry": 0.66, "Vzz_axis": "at 47° to its shortest bond (to S)", "isotope": "115In", "quadrupole_coupling_size_MHz": 35.8, "highest_NQR_line_MHz": 5.75}, "S1": {"Vzz_1e21_V_per_m2": 2.79, "asymmetry": 0.51, "isotope": "33S", "quadrupole_coupling_size_MHz": 4.69, "highest_NQR_line_MHz": 2.44}, "S2": {"Vzz_1e21_V_per_m2": -4.96, "asymmetry": 0.26, "isotope": "33S", "quadrupole_coupling_size_MHz": 8.33, "highest_NQR_line_MHz": 4.21}, "S3": {"Vzz_1e21_V_per_m2": -2.54, "asymmetry": 0.17, "isotope": "33S", "quadrupole_coupling_size_MHz": 4.26, "highest_NQR_line_MHz": 2.14}, "S4": {"Vzz_1e21_V_per_m2": -5.32, "asymmetry": 0.77, "isotope": "33S", "quadrupole_coupling_size_MHz": 8.92, "highest_NQR_line_MHz": 4.88}}}, "structure": {"cell": {"a": 11.902, "b": 3.867, "c": 13.746}, "sites": [["Pb", "4c", 0.2541, 0.25, 0.1621], ["In", "4c", 0.0689, 0.25, 0.3872], ["In", "4c", 0.0802, 0.25, 0.9018], ["S", "4c", 0.0882, 0.25, 0.5724], ["S", "4c", 0.2946, 0.25, 0.8363], ["S", "4c", 0.3768, 0.25, 0.528], ["S", "4c", 0.4629, 0.25, 0.2807]], "relaxed_in": "r²SCAN", "starting_structure": "a measured one from the Crystallography Open Database"}, "ground_state": {"method": "r²SCAN", "program": "dft", "energy_above_hull_meV_per_atom": 0, "magnetic_order": "none"}, "notes_on_the_results": {"notes": ["By Löwdin's projections, In1's p orbital along the axis of Vzz holds 0.54 electrons, and the two across it 0.50 each on average; In2's p orbital along the axis of Vzz holds 0.52 electrons, and the two across it 0.52 each on average. These counts move charge from anions to cations, so they compare only between sites with like neighbours, and to about 0.03 electron. In our tests an imbalance of under 0.2 electron followed the gradient poorly.", "Where the asymmetry is near 1, Vzz's sign and axis say little.", "The remaining notes are on the crystal's structure and ground state.", "The crystal's relaxation moved far from the starting structure.", "Learned potentials relaxed some other structures of this formula and put them higher, and DFT didn't calculate them, so one may still be lower.", "Spin–orbit coupling narrows the gap in r²SCAN little, if at all. In our tests on such compounds of Pb, Bi or Po, that gap was typically 20 to 30% narrower than HSE06's, which may itself be too wide."]}, "run_times": {"this_property": ["r²SCAN single point with electric field gradients (28 atoms, 56 k-points): 16 s on 16 vCPUs (AMD EPYC).", "r²SCAN single point (28 atoms, 56 k-points): 33 s on 16 vCPUs (AMD EPYC).", "Together these used 13 vCPU-minutes."]}}